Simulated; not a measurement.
{"material": "amorphous In₇₃Ga₂₇ oxide", "family": "amorphous oxide semiconductors", "design": {"base": "In", "second": "Ga", "second_percent": 27, "third": null, "third_percent": 0, "fourth": null, "fourth_percent": 0}, "nominal_atomic_percent": {"Ga": 10.8, "In": 29.2, "O": 60.0}, "method": "One cell of this glass, which learned potentials quenched from the melt and DFT then relaxed. One cell's values scatter about the glass's. Springs kept the hot anions from pairing. So fast a quench leaves more disorder than a real glass has, and the composition may really crystallise or unmix. VASP then calculated the cells in r²SCAN+rVV10 at one k-point, without spin. A cell counts as relaxed if no force is over 0.15 eV/Å. A learned potential proposes how the ions follow a strain or a field, and directions in which it slides are pinned. That can leave one cell's modulus a fifth too high. The moduli are Voigt's averages, an upper bound. Neighbours are counted within 1.32 times the cation's usual distance to its three nearest anions, and their means are over the cations. The mean bond length averages each kind of bond's median. The formation energy is from the elements' crystals and molecules, whose runs had their own cutoff and k-meshes, with no correction. The electrons' responses are plain r²SCAN's. ε∞ is from our DFT code, by perturbation theory on a 3×3×3 mesh, with the cells as VASP had relaxed them. The ions' part of κ is VASP's, with Born charges from a finite field at one k-point. The spectrum is VASP's, of independent electrons on a 3×3×3 mesh, with the empty bands raised by HSE06's shift. Tauc's line is fitted where α is 30,000 to 200,000 per cm, and no gap is given where it ends well below the cells' lowest transitions. The index is at 633 nm, from our DFT code's ε∞, with that spectrum's dispersion.", "check_against_measurements": {"summary": "Against measurements on dense films and bulk glasses of oxides and oxynitrides, this method's mean error, and its root-mean-square error in a change, were: density 1% low and 5% (45 cases); Young's modulus 18% low and 21% (29 cases); index 1% high and 3% (34 cases); dielectric constant κ 3% low and 37% (76 cases); Tauc gap 13% low and 23% (31 cases, and 1 with no value). Over amorphous materials of all sorts, they were 1% high and 2% for 50 bond lengths, and 1% high and 13% for 53 coordination numbers. No formation energy or thermal conductivity was compared. Those cases had ε∞ from VASP's finite field at one k-point, so the index and κ with our DFT code's ε∞ haven't been compared with measurements.", "properties": {"density": {"bar": "met", "least_change_taken_as_resolved": "12%"}, "Young's modulus": {"bar": "missed, with an error in a change of 21% (23% among films), against a bar of 11% and 64% for predicting no change", "least_change_taken_as_resolved": "26%"}, "refractive index": {"bar": "missed, with an error in a change of 4.1% among films, against a bar of 3.5% and 19% for predicting no change", "least_change_taken_as_resolved": "7%"}, "dielectric constant κ": {"bar": "missed, with an error in a change of 37% (45% among films), against a bar of 15% and 90% for predicting no change", "least_change_taken_as_resolved": "57%"}, "mean bond length": {"bar": "missed, with an error in a change of 2.7% among films, against a bar of 2% and 22% for predicting no change", "least_change_taken_as_resolved": "4%"}, "mean coordination number": {"bar": "missed, with an error in a change of 13% (15% among films), against a bar of 10% and 69% for predicting no change", "least_change_taken_as_resolved": "17%"}}}, "atoms_in_the_cell": {"Ga": 11, "In": 29, "O": 60}, "density_g_per_cm3": 6.493, "youngs_modulus_gpa": 99.996, "mean_coordination": 5.325, "mean_bond_length_angstrom": 2.095, "formation_energy_ev_per_atom": -1.822, "static_dielectric_constant": 15.747, "refractive_index": 2.141, "bulk_modulus_gpa": 87.673, "shear_modulus_gpa": 38.169, "electronic_dielectric_constant": 4.321, "hse06_gap_between_levels_at_gamma_ev": 2.416, "failures": [], "structure_from_the_learned_potential": {"cubic_cell_side_angstrom": 10.93, "positions_angstrom": {"Ga": [[3.947, 0.722, 6.758], [0.42, 3.974, 8.28], [8.593, 2.182, 7.757], [3.671, 9.051, 4.436], [9.465, 7.562, 5.027], [2.659, 7.499, 0.977], [8.206, 0.447, 0.938], [8.85, 8.509, 10.346], [0.642, 9.86, 4.735], [7.39, 2.956, 2.656], [0.295, 6.133, 10.833]], "In": [[5.403, 10.082, 1.22], [5.943, 4.463, 8.721], [5.508, 8.827, 8.988], [8.848, 5.975, 8.15], [10.905, 8.269, 2.199], [3.819, 4.543, 0.422], [2.595, 9.774, 9.749], [6.532, 3.396, 5.519], [5.73, 1.23, 9.294], [5.682, 0.277, 3.931], [10.617, 0.508, 9.986], [2.953, 6.461, 8.462], [6.212, 6.572, 0.263], [7.705, 9.49, 6.795], [1.471, 6.215, 5.142], [8.667, 3.67, 10.507], [0.197, 8.512, 7.582], [8.719, 5.562, 2.167], [1.388, 2.715, 4.624], [1.096, 4.08, 1.96], [7.176, 8.335, 3.203], [2.238, 0.275, 2.064], [2.582, 2.297, 9.764], [6.054, 6.512, 6.15], [4.104, 5.591, 3.472], [9.098, 0.527, 4.168], [3.457, 3.737, 6.72], [9.632, 4.157, 5.317], [0.516, 0.955, 7.03]], "O": [[0.295, 4.591, 3.915], [2.27, 10.08, 3.861], [7.207, 4.901, 7.012], [5.151, 9.069, 3.288], [5.659, 5.127, 4.685], [9.368, 10.091, 0.194], [4.532, 5.471, 7.339], [4.581, 3.028, 9.921], [4.767, 5.788, 9.949], [4.303, 0.555, 2.278], [4.497, 10.403, 5.556], [7.575, 5.46, 9.818], [4.261, 9.052, 10.823], [0.661, 9.808, 9.135], [10.145, 4.676, 0.881], [6.972, 8.419, 10.579], [9.87, 7.371, 0.48], [8.259, 4.233, 3.76], [1.194, 6.399, 1.696], [1.275, 9.998, 6.478], [9.254, 8.055, 8.592], [1.905, 0.617, 10.908], [10.923, 1.014, 5.012], [3.581, 8.49, 8.309], [8.55, 1.551, 2.467], [3.407, 7.239, 4.674], [1.777, 9.094, 1.307], [7.291, 3.999, 1.172], [10.391, 10.03, 3.266], [9.509, 0.61, 7.954], [9.209, 1.73, 10.834], [5.07, 2.357, 6.753], [6.392, 10.52, 8.125], [1.397, 6.873, 7.103], [7.135, 2.656, 8.836], [7.274, 10.175, 2.254], [2.715, 4.493, 4.971], [1.299, 2.069, 2.676], [2.306, 4.253, 8.356], [6.668, 7.76, 7.656], [6.887, 6.586, 2.143], [3.713, 0.6, 8.632], [9.661, 9.11, 6.066], [3.321, 4.079, 2.338], [6.094, 2.322, 3.787], [0.751, 2.065, 8.819], [7.467, 7.802, 5.168], [9.449, 3.677, 8.463], [9.681, 6.086, 6.143], [1.854, 3.934, 0.008], [0.304, 3.418, 6.448], [7.412, 10.711, 5.065], [9.189, 7.357, 3.181], [4.167, 6.582, 1.517], [2.484, 1.783, 6.255], [6.499, 0.586, 0.146], [0.443, 7.869, 4.441], [10.784, 5.606, 9.114], [1.961, 7.007, 10.238], [8.397, 2.476, 5.923]]}}, "structure_relaxed_by_dft": {"cubic_cell_side_angstrom": 10.895, "positions_angstrom": {"Ga": [[3.936, 0.697, 6.75], [0.407, 3.983, 8.236], [8.559, 2.154, 7.722], [3.658, 9.002, 4.44], [9.454, 7.552, 5.006], [2.685, 7.5, 0.948], [8.175, 0.456, 0.963], [8.804, 8.49, 10.326], [0.638, 9.832, 4.727], [7.34, 2.967, 2.634], [0.306, 6.111, 10.788]], "In": [[5.391, 10.004, 1.22], [5.917, 4.452, 8.675], [5.482, 8.777, 8.966], [8.785, 6.002, 8.107], [10.875, 8.268, 2.175], [3.816, 4.522, 0.415], [2.572, 9.737, 9.734], [6.506, 3.386, 5.502], [5.709, 1.23, 9.278], [5.676, 0.262, 3.931], [10.583, 0.507, 9.987], [2.964, 6.436, 8.431], [6.194, 6.531, 0.278], [7.756, 9.489, 6.846], [1.451, 6.168, 5.109], [8.629, 3.665, 10.452], [0.229, 8.459, 7.56], [8.717, 5.56, 2.15], [1.368, 2.689, 4.607], [1.093, 4.071, 1.947], [7.168, 8.308, 3.217], [2.227, 0.275, 2.061], [2.555, 2.303, 9.72], [6.017, 6.516, 6.113], [4.094, 5.56, 3.454], [9.055, 0.534, 4.175], [3.435, 3.711, 6.684], [9.586, 4.156, 5.302], [0.523, 0.901, 7.032]], "O": [[0.273, 4.591, 3.881], [2.27, 10.043, 3.845], [7.195, 4.899, 6.966], [5.135, 8.998, 3.276], [5.659, 5.115, 4.651], [9.353, 10.052, 0.24], [4.52, 5.442, 7.29], [4.566, 3.022, 9.895], [4.741, 5.788, 9.896], [4.294, 0.523, 2.273], [4.498, 10.343, 5.555], [7.544, 5.462, 9.778], [4.206, 8.953, 10.826], [0.645, 9.791, 9.096], [10.116, 4.649, 0.858], [6.925, 8.409, 10.586], [9.82, 7.328, 0.478], [8.23, 4.235, 3.734], [1.209, 6.388, 1.684], [1.331, 9.944, 6.469], [9.199, 8.094, 8.547], [1.881, 0.637, 10.875], [10.893, 0.998, 5.019], [3.563, 8.478, 8.269], [8.539, 1.581, 2.472], [3.414, 7.186, 4.689], [1.763, 9.091, 1.276], [7.227, 4.006, 1.137], [10.356, 10.023, 3.239], [9.439, 0.553, 7.914], [9.159, 1.728, 10.79], [5.065, 2.339, 6.756], [6.375, 10.48, 8.129], [1.416, 6.826, 7.068], [7.108, 2.655, 8.811], [7.255, 10.166, 2.292], [2.707, 4.455, 4.925], [1.277, 2.059, 2.654], [2.303, 4.229, 8.331], [6.663, 7.715, 7.657], [6.877, 6.565, 2.152], [3.685, 0.595, 8.631], [9.685, 9.112, 6.034], [3.31, 4.04, 2.323], [6.054, 2.309, 3.777], [0.718, 2.056, 8.786], [7.472, 7.783, 5.183], [9.41, 3.666, 8.413], [9.679, 6.082, 6.13], [1.833, 3.961, 10.881], [0.319, 3.445, 6.406], [7.39, 10.669, 5.096], [9.173, 7.352, 3.16], [4.172, 6.541, 1.512], [2.478, 1.763, 6.239], [6.464, 0.567, 0.159], [0.469, 7.847, 4.408], [10.728, 5.626, 9.057], [1.945, 7.023, 10.177], [8.372, 2.455, 5.881]]}}, "run_times": ["r²SCAN response to a field in our DFT code, 4 runs (100 atoms): 27 to 31 s each on one H100."]}